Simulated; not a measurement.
{"formula": "Sc3IrGa3", "space_group": "C2/m", "property": "optical response and colour of a metal", "method": {"name": "r²SCAN", "program": "dft", "known_error": "In our tests on 21 metals, its reflectance near 633 nm missed the measured one by 4 percentage points in the median, but by 19 to 28 in copper, TiN and AuAl₂, and in an earlier test by 38 in VN."}, "notes": ["The spectrum is that of independent particles, without local fields or spin–orbit coupling. The free electrons' damping isn't calculated, but taken as 0.1 eV. The transitions between bands are smeared by 0.1 eV, and their lifetimes, which would smooth peaks and dips, are left out.", "A reflectance is a flat surface's at normal incidence, and the colour is that of its mirror reflection in daylight. They and ε are means over polarisations. The film is free-standing and has that mean ε, and the sunlight is AM1.5G. The sphere is far smaller than the wavelength, and a value for a range is a mean over photon energy.", "The lowest plasmon is taken as the first energy at which ε₁ rises through zero with an ε₂ under 2, or under 5 if that zero is sharp. The strongest peak of energy loss can lie far higher. Over 8 eV ε₁ often grazes zero, so the plasmon can be many eV wide, and another zero could have counted. Its energy hasn't been tested against measurement."], "values": {"unscreened_plasma_energy_of_free_electrons_eV": 3.07, "least_unscreened_plasma_energy_over_polarisations_eV": 1.57, "polarisation_of_plasmon_and_onset": "in the direction in which the crystal conducts best", "lowest_plasmon_eV": 14.55, "interband_onset_eV": null, "reflectance_percent": {"450 nm": 44, "550 nm": 50, "633 nm": 52, "650 nm": 53}, "permittivity_at_633_nm": {"ε1": -0.99, "ε2": 16}, "interband_ε2": {"0.5 eV": 53, "0.75 eV": 40, "1 eV": 35, "1.25 eV": 30, "1.5 eV": 23, "2 eV": 16, "3 eV": 11, "5 eV": 11}, "plasmonic_quality_−ε1/ε2_at_633_nm": 0.06, "colour_CIELAB": {"L*": 76, "a*": 0, "b*": 5, "C*": 5}, "sunlight_absorbed_by_an_opaque_piece_percent": 44, "daylight_through_a_10_nm_film_percent": 30, "width_of_hyperbolic_range_eV": 0.0, "absorption_of_a_small_sphere_in_water_um2_per_um3": {"400 to 700 nm": 18, "700 to 1350 nm": 5.6}, "mean_interband_ε2_from_800_to_2500_nm": 35}, "structure": {"cell": {"a": 10.139, "b": 4.003, "c": 13.669, "beta": 108.01}, "sites": [["Sc", "4i", 0.0243, 0, 0.3784], ["Sc", "4i", 0.1073, 0, 0.9243], ["Sc", "4i", 0.2328, 0, 0.2356], ["Ir", "4i", 0.2619, 0, 0.6207], ["Ga", "4i", 0.3623, 0, 0.4659], ["Ga", "4i", 0.389, 0, 0.9257], ["Ga", "4i", 0.4833, 0, 0.7744]], "relaxed_in": "r²SCAN", "starting_structure": "a calculated one from the Alexandria database"}, "ground_state": {"method": "r²SCAN", "program": "dft", "energy_above_hull_meV_per_atom": 42, "magnetic_order": "none"}, "notes_on_the_results": {"notes": ["The free electrons' plasma energy is 3.07 eV (4.6 along b, 2.2 nearly perpendicular to the bc plane and 1.6 at 3° from c). The plasmon is given for light polarised in the direction in which the crystal conducts best. That polarisation's ε₁ first rises through zero at 3.11 eV, but with an ε₂ of 9.6 that is too damped to count as a plasmon. The lowest zero that is sharp, or has little loss, is the plasmon at 14.55 eV.", "For light polarised in the direction in which the crystal conducts best, the ε₂ of the transitions between bands is already over 1 at 0.3 eV, the lowest energy that is looked at, so no onset is given. A clear window, in which it stays under 1 just above the plasmon, is looked for only where the plasmon lies under 5 eV.", "At 633 nm, by axis, ε is −3.3 + 16i along b, −2.6 + 15i at 14° from a and 2.9 + 17i at 32° from c. Depending on the polarisation, the reflectance runs from 49 to 55%, a contrast of 6 points.", "The absorption of a small sphere of it in water has no strong, clear peak between 0.5 and 5 eV, but rises to 44 μm² per μm³ by 5 eV. The sphere's plasmon needs ε₁ near −3.5 and a small ε₂.", "From 0.3 eV, the lowest energy that is looked at, to 4.65 eV, ε₁ is negative for one polarisation and positive for another, and that is the widest of several such stretches. But to count as hyperbolic it has to be larger in size than ε₂ in both, and no such range is 0.05 eV wide. Within that stretch it comes nearest at 0.56 eV, where ε is −57 + 57i along b and 26 + 50i at 32° from a."]}, "run_times": {"this_property": ["r²SCAN single point with independent-particle optics (14 atoms, 288 k-points, 144-point k-mesh for the optics, 208 bands, k·p interpolation between the k-points): 77 s on 16 vCPUs (Intel Xeon)."]}}